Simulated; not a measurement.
{"formula": "Y5BiTe5", "space_group": "C2/m", "property": "plasma frequency and Fermi velocity", "method": {"name": "r²SCAN+rVV10", "program": "The DFT code and BoltzTraP2 26.3.1", "known_error": "In our tests on 28 metals, its plasma frequencies missed the measured ones by 13% in the median and were mostly too high, most of all in the magnets Fe and FeSn, at 1.7 and 2.6 times the measured."}, "notes": ["BoltzTraP2 interpolated the bands from 516 irreducible k-points. The sums over the Fermi surface are at 300 K, without spin–orbit coupling. The plasma frequency is Drude's, unscreened. All electrons are taken to have one mean free path λ, which isn't calculated. Correlations that make electrons heavier are left out."], "structure": {"cell": {"a": 13.718, "b": 6.167, "c": 8.665, "beta": 108.27}, "sites": [["Y", "2a", 0, 0, 0], ["Y", "4i", 0.3347, 0, 0.1717], ["Y", "4i", 0.3351, 0, 0.6639], ["Bi", "2b", 0, 0.5, 0], ["Te", "2d", 0, 0.5, 0.5], ["Te", "4i", 0.1629, 0, 0.3372], ["Te", "4i", 0.1663, 0, 0.83]], "relaxed_in": "r²SCAN+rVV10", "starting_structure": "a calculated one from the Alexandria database"}, "values": {"plasma_frequency_eV": 3.32, "rms_fermi_velocity_1e5_m_per_s": 6.44, "resistivity_times_mean_free_path_1e-16_ohm_m2": 29.7, "lowest_plasma_frequency_eV": 2.94, "highest_plasma_frequency_eV": 3.62, "resistivity_times_mean_free_path_along_best_axis_1e-16_ohm_m2": 25.8, "resistivity_times_mean_free_path_along_worst_axis_1e-16_ohm_m2": 35.6}, "ground_state": {"method": "r²SCAN+rVV10", "program": "dft", "energy_above_hull_meV_per_atom": 8, "magnetic_order": "none"}, "notes_on_the_results": {"notes": ["The plasma frequency is 3.62 eV along b, 3.37 at 25° from the normal to the ab plane and 2.94 at 2° from [10−1], with a root mean square of 3.32. On their own k-mesh, these sums have 0.32 states per eV and atom at the Fermi level.", "The resistivity times λ is 25.8 × 10⁻¹⁶ Ω m² along b, 29.3 at 25° from the normal to the ab plane and 35.6 at 2° from [10−1], with a harmonic mean of 29.7."]}, "run_times": {"this_property": ["r²SCAN+rVV10 single point with band energies, 5 runs (11 atoms, 162 k-points): from 14 s (bands at 72 k-points) to 31 s (bands at 516 k-points) on 16 vCPUs (AMD EPYC), summing to 2.0 min.", "BoltzTraP2, band interpolation and Boltzmann transport, 3 runs (11 atoms, 5 bands): from 3 s (72 irreducible k-points) to 4 s (516 irreducible k-points) on 4 vCPUs (AMD EPYC), summing to 11 s.", "Together these used 32 vCPU-minutes."]}}